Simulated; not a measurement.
{"material": "amorphous SiO₂/largely crystalline HfO₂ with an oxide layer of 75% Pb and 25% Ce", "family": "dipole layers between amorphous silica and largely crystalline hafnia", "design": {"dopant": "Pb", "codopant": "Ce", "share": 25}, "added_cations_1e14_per_cm2": {"Ce": 1.81, "Pb": 5.44}, "method": "Learned potentials made this structure. NEP89 quenched the two films, and PET-MAD relaxed them, and then, with every mass set to 25 u, melted the middle of the stack at 5000 K, held it at 3200 K for 4.5 ps, cooled it to 1400 K in 9 ps and then to 100 K, and relaxed it. r²SCAN at 500 eV (PAW, Γ point, dipole correction) then relaxed it for up to 12 steps, towards 0.12 eV/Å. Atoms tagged 0 stayed where the potentials put them, and those tagged 2 moved as one body. The undoped stacks' and crystalline oxides' values were calculated beforehand in the DFT code, with the same PAW files. A threshold shift is the vacuum step of a blank, which is the same stack with a layer of HfO₂, less this stack's.", "check_against_measurements": "This method missed its check: for six elements, differences between mean shifts were 0.32 V off, where 0.25 was allowed and predicting no change gives 0.44. That supports a large change's direction, and not its size. The other quantities are unchecked. No measured shift was compared for Ce. No measured shift was compared for Pb.", "limits": "There is no silicon channel, gate metal or fixed charge, and the layer was put at the interface by hand. The potentials have no explicit long-range electrostatics. PET-MAD's energies favour large dipoles more than r²SCAN's do, so it probably exaggerates differences between layers. The slab's free faces can set its gap. The melt's height is fixed by an assumed volume for each oxide, which the added thickness mostly repeats.", "note": "This is one small glass. Its step scatters from glass to glass by 0.6 to 1.2 V, depending on the layer, so only the mean of many is a prediction. A state's shares are as the DFT code divides it among the atoms, and another division would give other shares.", "zero_of_the_shifts": "The blank only adds HfO₂ to HfO₂, which should shift nothing, yet its vacuum step lies 0.26 ± 0.05 V from that of the stack with no layer, for an unknown cause. So the zero of these shifts is unsure by about that much, and those from the blank were mostly more negative than the measured ones.", "threshold_shift_of_all_cells_V": {"mean": -0.707, "standard_error": 0.065, "cells": 122, "mean_from_the_stack_with_no_layer": -0.448}, "r2SCAN": {"vacuum_step_hafnia_less_silica_eV": -0.652, "slab_gap_eV": 1.59, "highest_filled_state_shares": {"Si": 0.0, "O": 0.96, "Hf": 0.04, "Pb": 0.0, "Ce": 0.0}, "lowest_empty_state_shares": {"Si": 0.0, "O": 0.04, "Hf": 0.0, "Pb": 0.0, "Ce": 0.95}, "threshold_shift_V": -1.143, "largest_force_left_eV_per_angstrom": 0.088, "dopants": {"Ce": {"effective_coordination_number": 4.79, "oxygen_bond_angstrom": 2.23, "share_of_its_oxygens_on_Si": 0.36, "share_of_its_oxygens_on_Hf": 0.73}, "Pb": {"effective_coordination_number": 3.61, "oxygen_bond_angstrom": 2.392, "share_of_its_oxygens_on_Si": 0.47, "share_of_its_oxygens_on_Hf": 0.63}}, "Si_O_Si_bridges": 42, "oxygens_on_one_Si": 12, "O_O_bonds": 0}, "structure_from_the_learned_potentials": {"cell_angstrom": [10.5, 10.5, 30.0], "elements": "Si O O Si O O Si O O O O O O O O O O O Si Si O Si O O O O Si Si O O Si O O Si Si O Si O Si Si O O O O Si Si O O O O O O O Si Si O O O Si Si Si O O Si O O O Si O O O Si O O O O Hf O O O O Hf O O O O Hf O O O O O O Hf O Hf O O Hf O O O O Hf Hf Hf Hf Hf O Hf Hf Hf Hf O Hf Hf Hf O Hf O O O O Hf O Hf O O O O O O O O O O Hf O O Hf O Hf O O O Pb Ce O O Pb O O Pb Pb O Pb Ce O O O Pb O", "tags": "001001101000110110010000100110111011001001111000011011011100100101110101111211211112112222121222212212221121211121221122111221112212122211222112111111111111111111", "positions_angstrom": [[9.808, 4.388, 6.268], [6.827, 3.411, 8.062], [2.127, 7.859, 20.084], [0.954, 9.727, 6.716], [6.502, 7.398, 5.72], [4.835, 6.833, 10.204], [3.025, 4.532, 9.493], [2.878, 5.903, 8.624], [8.347, 7.451, 10.092], [0.759, 0.532, 5.73], [5.803, 4.938, 6.272], [9.678, 7.114, 7.724], [5.523, 9.725, 16.317], [5.339, 9.706, 10.668], [9.866, 4.404, 7.883], [3.27, 8.538, 9.389], [10.027, 0.876, 11.872], [4.779, 7.23, 7.557], [6.358, 0.833, 6.704], [9.237, 10.099, 11.202], [8.28, 4.0, 5.874], [10.03, 7.358, 6.16], [0.396, 3.266, 5.776], [7.738, 0.859, 7.602], [6.12, 2.241, 10.332], [0.888, 8.255, 6.034], [6.811, 3.658, 6.466], [9.636, 7.158, 11.039], [2.895, 10.001, 11.687], [4.859, 0.7, 7.42], [10.455, 4.405, 9.442], [6.144, 4.746, 10.399], [8.057, 2.54, 12.208], [3.263, 0.778, 7.854], [5.854, 3.525, 9.363], [3.517, 4.8, 11.038], [3.914, 7.117, 8.9], [10.159, 9.804, 7.738], [6.18, 9.892, 12.053], [6.037, 6.415, 6.915], [4.265, 3.652, 8.881], [0.133, 3.159, 12.92], [5.989, 0.952, 12.554], [1.53, 3.916, 9.453], [4.998, 5.591, 11.245], [0.844, 1.93, 6.581], [7.196, 6.24, 8.074], [6.655, 10.052, 5.723], [10.175, 5.834, 5.594], [2.126, 10.37, 14.216], [9.443, 6.827, 12.605], [2.39, 1.992, 7.144], [10.361, 5.881, 10.263], [4.43, 10.021, 17.522], [7.415, 8.677, 6.117], [10.224, 8.75, 11.148], [9.738, 3.271, 10.38], [3.344, 0.682, 9.475], [9.21, 0.554, 8.25], [8.287, 7.394, 8.492], [9.62, 2.52, 11.851], [6.299, 2.237, 5.859], [8.869, 8.301, 5.473], [3.728, 9.802, 10.323], [10.222, 1.77, 7.78], [9.604, 6.108, 15.08], [7.807, 9.696, 11.883], [6.477, 2.388, 11.924], [7.6, 8.695, 7.759], [8.892, 0.227, 9.769], [2.43, 9.941, 7.384], [9.282, 7.445, 14.165], [9.733, 4.864, 20.836], [3.54, 2.324, 13.857], [6.718, 4.904, 15.619], [6.219, 8.934, 24.516], [8.303, 5.465, 16.643], [8.19, 7.52, 17.219], [2.72, 8.937, 24.518], [1.297, 3.659, 18.612], [0.156, 1.038, 16.555], [2.273, 7.544, 17.873], [9.614, 3.873, 16.647], [4.465, 6.531, 22.514], [6.384, 7.743, 19.889], [7.765, 7.908, 14.486], [4.464, 2.534, 24.09], [9.717, 6.495, 24.475], [0.967, 9.256, 22.705], [2.717, 3.682, 24.527], [2.281, 5.069, 20.856], [6.215, 1.241, 24.461], [3.715, 6.089, 18.41], [2.718, 10.371, 22.984], [0.959, 1.286, 22.505], [6.219, 10.372, 22.988], [4.463, 1.281, 22.504], [2.104, 8.054, 15.968], [9.718, 10.376, 22.991], [9.719, 8.939, 24.522], [8.029, 9.931, 18.77], [4.468, 9.254, 22.699], [7.968, 1.285, 22.508], [4.469, 7.788, 24.094], [1.558, 3.062, 20.522], [4.703, 1.251, 20.392], [0.965, 2.534, 24.095], [7.764, 4.16, 20.229], [6.212, 3.682, 24.517], [1.043, 9.837, 20.072], [8.18, 7.99, 19.157], [0.702, 6.354, 20.263], [7.97, 7.788, 24.095], [9.704, 10.482, 20.904], [6.215, 5.122, 22.994], [2.716, 5.123, 23.0], [7.948, 0.818, 20.269], [9.89, 7.922, 20.171], [0.968, 7.79, 24.1], [9.715, 1.243, 24.465], [6.226, 10.446, 20.915], [2.817, 10.49, 20.844], [3.679, 4.58, 15.615], [9.717, 5.125, 23.001], [7.97, 6.534, 22.513], [10.366, 2.405, 17.947], [6.506, 2.437, 20.271], [1.128, 9.35, 18.103], [7.968, 4.008, 22.708], [7.971, 9.256, 22.702], [0.774, 6.32, 18.295], [2.718, 6.495, 24.471], [5.465, 9.182, 13.313], [2.713, 1.24, 24.456], [0.966, 4.009, 22.713], [6.22, 6.492, 24.465], [5.203, 3.807, 14.666], [3.172, 0.158, 16.62], [4.463, 4.005, 22.702], [7.965, 2.536, 24.095], [9.715, 3.685, 24.527], [1.323, 9.949, 16.048], [0.881, 1.35, 19.477], [0.963, 6.536, 22.517], [7.902, 5.272, 18.615], [3.682, 3.946, 17.781], [4.572, 6.94, 20.2], [4.01, 8.688, 18.305], [5.7, 3.498, 12.735], [7.852, 9.656, 16.208], [10.311, 8.685, 14.454], [6.176, 5.161, 20.873], [5.549, 7.261, 14.601], [1.863, 8.464, 13.12], [4.869, 0.7, 18.513], [2.249, 1.88, 12.11], [4.391, 0.562, 14.589], [3.394, 2.737, 20.318], [8.827, 2.45, 19.27], [5.593, 2.062, 15.453], [0.638, 4.347, 14.916], [5.226, 6.053, 12.745]]}, "structure_after_r2SCAN": {"cell_angstrom": [10.5, 10.5, 30.0], "elements": "Si O O Si O O Si O O O O O O O O O O O Si Si O Si O O O O Si Si O O Si O O Si Si O Si O Si Si O O O O Si Si O O O O O O O Si Si O O O Si Si Si O O Si O O O Si O O O Si O O O O Hf O O O O Hf O O O O Hf O O O O O O Hf O Hf O O Hf O O O O Hf Hf Hf Hf Hf O Hf Hf Hf Hf O Hf Hf Hf O Hf O O O O Hf O Hf O O O O O O O O O O Hf O O Hf O Hf O O O Pb Ce O O Pb O O Pb Pb O Pb Ce O O O Pb O", "tags": "001001101000110110010000100110111011001001111000011011011100100101110101111211211112112222121222212212221121211121221122111221112212122211222112111111111111111111", "positions_angstrom": [[9.808, 4.388, 6.268], [6.827, 3.411, 8.062], [2.08, 7.112, 19.555], [0.954, 9.727, 6.716], [6.502, 7.398, 5.72], [4.777, 6.798, 10.24], [2.999, 4.506, 9.456], [2.878, 5.903, 8.624], [8.38, 7.382, 10.085], [0.759, 0.532, 5.73], [5.803, 4.938, 6.272], [9.678, 7.114, 7.724], [5.462, 9.403, 15.956], [5.472, 9.64, 10.489], [9.866, 4.404, 7.883], [3.285, 8.544, 9.333], [9.978, 0.82, 11.863], [4.779, 7.23, 7.557], [6.358, 0.833, 6.704], [9.256, 10.026, 11.164], [8.28, 4.0, 5.874], [10.03, 7.358, 6.16], [0.396, 3.266, 5.776], [7.738, 0.859, 7.602], [6.133, 2.177, 10.25], [0.888, 8.255, 6.034], [6.811, 3.658, 6.466], [9.728, 7.107, 10.953], [3.13, 9.891, 11.675], [4.859, 0.7, 7.42], [10.472, 4.357, 9.415], [6.103, 4.714, 10.406], [8.018, 2.509, 12.157], [3.263, 0.778, 7.854], [5.846, 3.504, 9.356], [3.437, 4.748, 11.007], [3.914, 7.117, 8.9], [10.159, 9.804, 7.738], [6.226, 9.751, 11.942], [6.037, 6.415, 6.915], [4.265, 3.652, 8.881], [0.129, 3.084, 12.857], [6.023, 0.806, 12.454], [1.533, 3.843, 9.361], [4.913, 5.509, 11.242], [0.844, 1.93, 6.581], [7.196, 6.24, 8.074], [6.655, 10.052, 5.723], [10.175, 5.834, 5.594], [2.003, 10.101, 13.925], [9.612, 6.679, 12.487], [2.39, 1.992, 7.144], [10.456, 5.855, 10.163], [4.346, 9.59, 17.153], [7.415, 8.677, 6.117], [10.275, 8.708, 11.064], [9.732, 3.237, 10.348], [3.375, 0.665, 9.472], [9.21, 0.554, 8.25], [8.287, 7.394, 8.492], [9.584, 2.478, 11.817], [6.299, 2.237, 5.859], [8.869, 8.301, 5.473], [3.851, 9.77, 10.25], [10.222, 1.77, 7.78], [9.472, 5.739, 14.86], [7.851, 9.56, 11.827], [6.45, 2.27, 11.852], [7.6, 8.695, 7.759], [8.883, 0.193, 9.754], [2.43, 9.941, 7.384], [9.269, 7.149, 14.044], [9.684, 4.122, 20.382], [3.407, 2.104, 13.676], [6.509, 4.577, 15.399], [6.107, 8.202, 24.042], [8.183, 4.993, 16.31], [8.027, 7.028, 16.808], [2.609, 8.204, 24.044], [1.05, 3.09, 18.356], [-0.017, 0.489, 16.181], [2.36, 6.978, 17.308], [9.458, 3.386, 16.343], [4.354, 5.799, 22.04], [6.346, 7.181, 19.626], [7.757, 7.669, 14.157], [4.352, 1.801, 23.616], [9.605, 5.763, 24.001], [0.856, 8.523, 22.231], [2.606, 2.949, 24.054], [2.202, 4.349, 20.398], [6.103, 0.508, 23.987], [3.81, 5.605, 18.041], [2.606, 9.638, 22.51], [0.848, 0.553, 22.031], [6.108, 9.639, 22.514], [4.352, 0.548, 22.03], [2.312, 7.624, 15.406], [9.607, 9.643, 22.517], [9.607, 8.206, 24.049], [7.963, 9.247, 18.385], [4.357, 8.521, 22.225], [7.856, 0.552, 22.035], [4.357, 7.055, 23.62], [1.305, 2.261, 20.203], [4.729, 0.803, 20.0], [0.853, 1.801, 23.621], [7.696, 3.589, 19.834], [6.1, 2.95, 24.044], [0.912, 9.077, 19.619], [8.108, 7.235, 18.778], [0.718, 5.541, 19.623], [7.858, 7.055, 23.621], [9.573, 9.746, 20.453], [6.104, 4.389, 22.52], [2.604, 4.39, 22.526], [7.862, 0.15, 19.84], [9.92, 7.17, 19.62], [0.856, 7.057, 23.626], [9.604, 0.51, 23.991], [6.11, 9.824, 20.446], [2.608, 9.689, 20.412], [3.388, 4.302, 15.499], [9.606, 4.393, 22.527], [7.859, 5.801, 22.039], [10.185, 1.859, 17.56], [6.424, 1.872, 19.92], [1.106, 8.669, 17.617], [7.856, 3.275, 22.234], [7.86, 8.524, 22.228], [0.915, 5.65, 17.626], [2.606, 5.762, 23.997], [5.463, 8.985, 13.128], [2.602, 0.508, 23.982], [0.855, 3.276, 22.239], [6.109, 5.759, 23.991], [4.919, 3.559, 14.501], [3.072, -0.279, 16.301], [4.351, 3.272, 22.229], [7.854, 1.803, 23.621], [9.603, 2.952, 24.053], [1.178, 9.463, 15.69], [0.667, 0.668, 19.033], [0.852, 5.804, 22.043], [7.94, 4.944, 18.353], [3.461, 3.445, 17.612], [4.461, 6.525, 19.853], [3.996, 8.204, 17.886], [5.577, 3.335, 12.614], [7.854, 9.339, 15.995], [10.296, 8.319, 14.532], [6.072, 4.52, 20.41], [5.585, 7.068, 14.594], [2.106, 8.13, 12.919], [4.819, 0.257, 18.133], [2.09, 1.6, 11.992], [4.289, 0.286, 14.351], [3.136, 1.966, 19.99], [8.632, 1.833, 18.833], [5.359, 1.843, 15.323], [0.726, 4.153, 14.87], [5.036, 5.886, 12.772]]}, "run_times": ["melt and quench of 2 cells with the learned potential PET-MAD, 64 runs (162 atoms): 2,190 to 7,304 s each on 4 vCPUs (AMD EPYC, Intel Xeon).", "r²SCAN relaxation, 128 runs (162 atoms): 320 to 14,587 s each on 16 vCPUs (AMD EPYC, Intel Xeon).", "HSE06 single point, 3 runs (162 atoms): 591 to 923 s each on 16 vCPUs (AMD EPYC)."]}